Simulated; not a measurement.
{"formula": "Hf4MnSb2", "space_group": "I4/mcm", "property": "magnetic moments under pressure", "method": {"name": "r²SCAN, from cells of slightly less and more volume with the shape and atoms relaxed, at 0 K", "program": "dft", "known_error": "In our tests of r²SCAN on three strongly magnetic metals, the net moment's fall with pressure was within 12% of the measured one in two of them, but three times too small in YFe₂, and in 29 crystals whose d ln m/d ln V was 1 or more, another meta-GGA found no magnetic order in half, and typically differed by a factor of two in the rest."}, "notes": ["The values leave out spin–orbit coupling.", "The remaining notes are on the crystal's structure and ground state.", "r²SCAN can give a metal moments that are too large, or that the real one lacks, and can choose the wrong order."], "structure": {"cell": {"a": 10.852, "c": 5.266}, "sites": [["Hf", "16k", 0.0813, 0.1998, 0], ["Mn", "4a", 0, 0, 0.25], ["Sb", "8h", 0.145, 0.645, 0]], "relaxed_in": "r²SCAN", "starting_structure": "a calculated one, made by putting other elements into a structure from the Materials Project or the Crystallography Open Database and relaxing it with the learned potential PET-OMat"}, "values": {"log_moment_slope_with_log_volume": 1.62, "hydrostatic_bulk_modulus_GPa": 89.1}, "ground_state": {"method": "r²SCAN", "program": "dft", "energy_above_hull_meV_per_atom": 13, "magnetic_order": "antiferromagnetic"}, "notes_on_the_results": {"notes": ["With 2% less and more volume (steps of 0.02 in ln V), and the shape and atoms relaxed, in the same magnetic order, the pressure changes by +1.85 and −1.71 GPa, which is a bulk modulus of 89.1 GPa. Each 1% of volume changes a by 0.36% and c by 0.29%.", "The integral of the spin density's size, which is 0.51 μB per atom, changes by −3.26% when squeezed and by +3.21% when stretched, so d ln m/d ln V is 1.62."]}, "run_times": {"this_property": ["r²SCAN relaxation in a fixed cell, 5 runs (28 atoms, 160 k-points, spin-polarised): from 84 s (1 step) to 5.4 min (4 steps) on 16 vCPUs (Intel Xeon), summing to 14 min."]}}